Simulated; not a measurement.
{"formula": "LaTiSbO6", "space_group": "P312", "property": "phonon spectrum", "method": {"name": "harmonic phonons by finite displacements in r²SCAN", "program": "The DFT code for the forces and phonopy 4.13 for the interpolation, with our own scripts for the force constants and sums", "known_error": "In our tests of r²SCAN on insulators without moments, the highest optical frequency at Γ, without any longitudinal shift, was typically 1.3% from the measured one (91 crystals) and the entropy at 298 K 1.2% (62), with nine in ten within about 6 and 4%, but one soft polar mode was 30% too low."}, "notes": ["The force constants are from frozen waves at 4 distinct wavevectors, on a superlattice that is at least 10 Å across.", "The LO–TO splitting is from Born charges and ε∞ found by perturbation theory with r²SCAN.", "The optical frequencies at Γ are without the shift of the longitudinal modes.", "The sums over the modes are given whether or not the crystal survives to each temperature, and leave out anharmonicity and thermal expansion.", "An instability between the calculated wavevectors could be missed, as could a weak one to a uniform strain.", "The Debye temperature is that of a Debye spectrum with the same mean frequency, and can lie far from the usual one, which rests on the sound waves.", "The dispersion's lines are in the reciprocal axes of the conventional cell, and run from Γ up to the wave that doubles the primitive cell. A point with * is interpolated, which is least sure for the lowest branches, and can make a real mode imaginary. At ζ = 0 the longitudinal modes have their shift for that direction.", "The values leave out spin–orbit coupling.", "The remaining notes are on the crystal's structure and ground state.", "In a wide-gap oxide of Ti, V, Nb, Ta, Mo or W, the gap in r²SCAN is typically 0 to 15% below the measured edge of absorption, by our tests."], "caution": "The crystal's structure or ground state is in some doubt; see the notes after the results.", "structure": {"cell": {"a": 5.225, "c": 5.187}, "sites": [["La", "1a", 0, 0, 0], ["Ti", "1d", "1/3", "2/3", 0.5], ["Sb", "1f", "2/3", "1/3", 0.5], ["O", "6l", 0.0019, 0.3754, 0.289]], "relaxed_in": "r²SCAN", "starting_structure": "a calculated one from the Materials Project"}, "values": {"has_imaginary_modes": false, "highest_frequency_cm-1": 714, "optical_frequencies_at_gamma_cm-1": [109, 121, 121, 144, 220, 220, 264, 293, 293, 325, 352, 352, 405, 405, 474, 474, 487, 512, 512, 573, 634, 634, 658, 680], "highest_longitudinal_frequency_at_gamma_cm-1": 714, "frequencies_at_zone_boundary_cm-1": {"L": [15, 83, 98, 115, 132, 162, 194, 204, 219, 255, 265, 289, 296, 361, 379, 438, 442, 455, 510, 519, 534, 571, 577, 618, 667, 674, 683], "M": [64, 70, 92, 106, 138, 147, 206, 208, 238, 250, 274, 288, 301, 354, 365, 425, 464, 465, 471, 535, 535, 571, 597, 624, 664, 685, 695], "A": [88, 88, 92, 92, 126, 150, 180, 187, 187, 290, 302, 304, 304, 353, 353, 425, 425, 468, 468, 520, 520, 548, 624, 624, 655, 678, 710]}, "dispersion_cm-1": {"(ζ, 0, 0)": {"ζ = 0": [0, 0, 0, 109, 121, 144, 144, 220, 222, 264, 293, 325, 326, 352, 364, 405, 457, 474, 487, 501, 512, 573, 620, 634, 658, 680, 714], "ζ = 1/4*": [41, 69, 92, 104, 117, 146, 155, 213, 228, 262, 289, 300, 326, 358, 359, 411, 463, 469, 477, 513, 527, 571, 612, 629, 664, 677, 708], "ζ = 1/2": [64, 70, 92, 106, 138, 147, 206, 208, 238, 250, 274, 288, 301, 354, 365, 425, 464, 465, 471, 535, 535, 571, 597, 624, 664, 685, 695]}, "(ζ, ζ, 0)": {"ζ = 0": [0, 0, 0, 109, 121, 144, 144, 220, 222, 264, 293, 325, 326, 352, 364, 405, 457, 474, 487, 501, 512, 573, 620, 634, 658, 680, 714], "ζ = 1/3*": [76, 76, 115, 123, 128, 130, 202, 217, 229, 253, 268, 284, 321, 336, 380, 428, 438, 468, 477, 538, 558, 568, 577, 628, 674, 676, 690], "ζ = 1/2": [64, 70, 92, 106, 138, 147, 206, 208, 238, 250, 274, 288, 301, 354, 365, 425, 464, 465, 471, 535, 535, 571, 597, 624, 664, 685, 695]}, "(0, 0, ζ)": {"ζ = 0": [0, 0, 0, 121, 121, 138, 168, 220, 220, 291, 293, 293, 325, 352, 352, 405, 405, 474, 474, 512, 512, 543, 634, 634, 658, 680, 710], "ζ = 1/4*": [50, 51, 84, 111, 114, 143, 178, 203, 204, 286, 299, 299, 318, 352, 353, 411, 419, 471, 472, 511, 520, 546, 628, 631, 657, 679, 710], "ζ = 1/2": [88, 88, 92, 92, 126, 150, 180, 187, 187, 290, 302, 304, 304, 353, 353, 425, 425, 468, 468, 520, 520, 548, 624, 624, 655, 678, 710]}}, "density_of_states": {"bin_width_cm-1": 40, "percent_of_modes": [0, 6, 9, 7, 4, 7, 6, 7, 5, 4, 5, 7, 5, 6, 5, 5, 6, 5]}, "mean_frequency_cm-1": 363, "mean_frequency_by_element_cm-1": {"La": 112, "Ti": 310, "Sb": 234, "O": 435}, "debye_temperature_of_the_mean_frequency_K": 696, "widest_gap_cm-1": 14, "branch_groups": [{"branches": 15, "range_cm-1": [0, 391], "kinetic_energy_percent": {"O": 48, "La": 20, "Sb": 17, "Ti": 16}}, {"branches": 12, "range_cm-1": [405, 714], "kinetic_energy_percent": {"O": 90}}], "zero_point_energy_meV_per_atom": 67.4, "vibrational_free_energy_meV_per_atom": {"50 K": 67, "100 K": 65, "200 K": 56, "298 K": 39, "600 K": -48, "1000 K": -218}, "vibrational_entropy_J_per_K_mol_atoms": {"50 K": 1.6, "100 K": 5.3, "200 K": 13.0, "298 K": 19.7, "600 K": 34.6, "1000 K": 46.7}, "isochoric_heat_capacity_J_per_K_mol_atoms": {"50 K": 3.3, "100 K": 7.7, "200 K": 14.8, "298 K": 18.9, "600 K": 23.1, "1000 K": 24.2}, "isochoric_specific_heat_at_298_K_J_per_g_K": 0.42, "mean_on_site_force_constant_N_per_m": {"La": 138, "Ti": 337, "Sb": 598, "O": 208}, "rms_displacement_along_one_axis_at_298_K_Å": {"La": 0.087, "Ti": 0.076, "Sb": 0.067, "O": 0.089}, "rms_displacement_along_one_axis_at_0_K_Å": {"La": 0.037, "Ti": 0.041, "Sb": 0.031, "O": 0.057}, "rms_displacement_by_axis_at_298_K_Å": {"La": {"c": 0.068, "perpendicular to c": 0.095}, "Ti": {"c": 0.092, "perpendicular to c": 0.068}, "Sb": {"c": 0.074, "perpendicular to c": 0.063}, "O": {"c": 0.09, "perpendicular to c": 0.088}}}, "ground_state": {"method": "r²SCAN", "program": "dft", "energy_above_hull_meV_per_atom": 8, "magnetic_order": "none"}, "notes_on_the_results": {"notes": ["The zone's boundary is listed only where a wave doubles the cell. The softest mode there has 65% of its kinetic energy on La, 14% on O and 13% on Sb, and moves the atoms mostly perpendicular to c. La moves furthest.", "The remaining notes are on the crystal's structure and ground state.", "The crystal lies 8 meV per atom above another structure of this formula, one built by analogy with a form of LaTiTaO₆, in space group Pna2_1."]}, "run_times": {"this_property": ["r²SCAN single point, 13 runs (9 atoms, 192 k-points): 12 to 27 s each on 4 vCPUs (AMD EPYC), summing to 5.0 min.", "r²SCAN single point, 34 runs (18 atoms, 96 k-points): 11 to 18 s each on 16 vCPUs (AMD EPYC), summing to 7.8 min.", "r²SCAN DFPT permittivity and Born charges with their ground state (9 atoms, 81 k-points, further k-points of its own for the field's response): 21 s on 4 vCPUs (AMD EPYC).", "phonopy, phonon spectrum and thermal properties from given force constants (9 atoms): 4 s on 4 vCPUs (AMD EPYC).", "phonopy, phonon density of states from given force constants (9 atoms): 3 s on 4 vCPUs (AMD EPYC).", "phonopy, phonon dispersion from given force constants (9 atoms): 2 s on 4 vCPUs (AMD EPYC).", "Together these used 2.4 vCPU-hours."]}}